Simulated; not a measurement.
{"formula": "AlV3O9", "space_group": "C2/c", "property": "point defect", "of": {"defect": "Tb on V's site", "site": ["V", "8f", 0.1248, 0.1031, 0.1823]}, "method": {"name": "r²SCAN supercell at one k-point, searched from several starting structures in PBEsol, relaxed in VASP, given its energies by single points in our DFT code, corrected for its size, and set against HSE06's band edges, with the 4f electrons of Tb held in the core, as many as Tb³⁺ has", "program": "VASP 6.6.1 for the supercells' structures, with our DFT code for their energies, our DFT code for the band edges and the permittivity, and pydefect 0.10.1 for the correction", "known_error": "This sort of defect wasn't checked systematically, but donors' levels deeper than 0.1 eV were 0.4 eV from measured ones on average, and anion vacancies' 0.6 eV; any level at which the 4f shell of Tb gains or loses an electron is missing, and so is any charge that needs one; formation energies were 0.5 eV off for Schottky and Frenkel pairs, nearly all in halides, and a like calculation of neutral oxygen vacancies was 0.8 eV off. All those tests but the oxygen vacancies' had VASP's energies for the supercells, and not our DFT code's. The cells weren't relaxed again in our DFT code, which would usually change the energies only slightly."}, "notes": ["Each charge's spin was chosen at a k-point that splits degenerate levels, and in PBEsol unless another came close there, so a higher one may be the true one. Only the nearest neighbours are listed, so longer bonds may be left out. In such a compound of V, HSE06's gap may be too wide as well as too narrow, and the levels' depths err with it. The edges' error also passes into the formation energies of charged states, and of those with a shallow or localised carrier.", "The remaining notes are on the crystal's structure and ground state.", "In our tests on thirteen oxides of pentavalent V, the gap in r²SCAN was from 13% narrower than the measured one to 30% wider, and more often wider."], "caution": "Some of these results are doubtful; see the notes after them.", "structure": {"cell": {"a": 13.834, "b": 6.854, "c": 9.838, "beta": 125.85}, "sites": [["Al", "4c", 0.25, 0.25, 0], ["V", "4e", 0, 0.4858, 0.25], ["V", "8f", 0.1248, 0.1031, 0.1823], ["O", "4a", 0, 0, 0], ["O", "8f", 0.0734, 0.3337, 0.1939], ["O", "8f", 0.1033, 0.3762, 0.9076], ["O", "8f", 0.1693, 0.0355, 0.8476], ["O", "8f", 0.2333, 0.1294, 0.1586]], "relaxed_in": "r²SCAN", "starting_structure": "a calculated one from the Alexandria database"}, "values": {"host_band_gap_eV": 3.9, "stable_charges": null, "transition_levels": [{"charges": "+2/+1", "above_valence_band_eV": 1.23, "below_conduction_band_eV": 2.67}, {"charges": "+1/0", "above_valence_band_eV": null, "below_conduction_band_eV": null}, {"charges": "0/-1", "above_valence_band_eV": null, "below_conduction_band_eV": null}, {"charges": "-1/-2", "above_valence_band_eV": null, "below_conduction_band_eV": null}], "formation_energy_with_fermi_level_at_valence_band_top_eV": {"+2": 1.55, "+1": 2.78, "0": null, "-1": 7.49, "-2": 9.88}, "formation_energy_with_fermi_level_in_mid_gap_eV": null, "growth_for_these_energies": {"favours_the_defect": "most", "chemical_potentials_from_elements_at_0_K_eV": {"Tb": -9.54, "V": -5.92}, "in_equilibrium_with": ["the phases into which the crystal would decompose, in its place", "O₂ gas at 1000 K and 1 bar", "solid V₂O₅ from our own calculations", "solid TbVO₄ from the Materials Project"]}, "unpaired_electrons_outside_4f_shells": {"+2": 2, "+1": 1, "0": 0, "-1": 1, "-2": 0}}, "ground_state": {"method": "r²SCAN", "program": "our DFT code", "energy_above_hull_meV_per_atom": 7, "magnetic_order": "none"}, "notes_on_the_results": {"notes": ["Charges from +2 to −2 were calculated, in a supercell of 78 atoms whose images lie 9.8 Å apart. There, at one mean-value k-point, away from Γ, VASP relaxed 20 defect structures with PBEsol, and then, with r²SCAN, the best at each charge that the defect held. A relaxation stops, often at its first step in the second functional, once it is predicted to gain under 4 meV more in the first or 8 meV in the second, and that gain is counted. One that runs out of steps may have up to 50 meV left. The size correction (after Kumagai and Oba) uses a static permittivity of 8.2 to 9.3 by axis. Of two sites it is on the one that is lowest at a charge of −2, by 0.36 eV in PBEsol. Its other charges were started only there, and on another site its levels may differ.", "Aligned by the mean electrostatic potential, HSE06's valence-band top lies 0.72 eV below r²SCAN's, and its conduction-band bottom 0.48 eV above r²SCAN's, whose gap is 2.70 eV with the supercell's settings. Unless it is said below, a deep level stays put while those edges move, so its depth changes by that edge's shift.", "The formation energies and levels are from single points in our DFT code with r²SCAN, at the same k-point, on the structures that VASP relaxed: the perfect cell's and the defect's at charges of +2, +1, 0, −1 and −2. The elements' energies are our DFT code's too, as the chemical potentials are. The structures, the spins, the orbitals that decide which states count and the relaxation that follows a capture are VASP's. So are r²SCAN's own gap and band edges above. Our DFT code holds the 4f electrons of Tb in the core too, with an f projector that was set by agreement with VASP.", "At a charge of −2, it has 4 O at 2.01 to 2.25 Å, where V had 4 O at 1.66 to 1.76 Å, and lies 0.5 Å off the site, and one O atom has moved 1.1 Å away from the defect's site. At a charge of −1, with one unpaired electron and 80% of the atoms' spin on one O, it has 5 O at 2.13 to 2.50 Å, where V had 4 O at 1.66 to 1.76 Å, and lies 0.6 Å off the site, and one O atom has moved 1.1 Å away from the defect's site. At a charge of +1, with one unpaired electron and 94% of the atoms' spin on two O, it has 5 O at 2.07 to 2.42 Å, where V had 4 O at 1.66 to 1.76 Å, and lies 0.9 Å off the site, and one O atom has moved 2.3 Å off its site, and two O have formed a bond of 1.37 Å. At a charge of +2, with two unpaired electrons and 95% of the atoms' spin on two O, it has 4 O at 2.06 to 2.47 Å, where V had 4 O at 1.66 to 1.76 Å (of which 2 O are now 2.66 to 2.78 Å away), and lies 1.1 Å off the site, and one O atom has moved 2.6 Å off its site, and two O have formed a bond of 1.23 Å.", "At a charge of 0 it or the atoms near it can rearrange, but the best such structure that was found didn't come out stable: it has 5 O at 2.10 to 2.45 Å, where V had 4 O at 1.66 to 1.76 Å, and lies 0.6 Å off the site, and one O atom has moved 2.1 Å off its site, and two O have formed a bond of 1.49 Å.", "The competing phases have Tb only as trivalent, so a real phase with another valence could raise the defect's least cost. These energies put the crystal 7 meV per atom above its competing phases of other formulas, which is within the functional's error, so it is taken as level with them, which narrows the chemical potentials' range or fixes them.", "At a charge of +1 and 0 at least one starting structure didn't settle, or rearranged the whole cell, and is left out. The 4f electrons of Tb are held in the core, so any band edge, level or trapping that they would bring is left out.", "The closed shell at a charge of 0 came out unstable beside a stable open one, from whose structure it wasn't started. So a lower form or spin of it may have been missed, and its energy and levels aren't settled. That charge may be the lowest in mid-gap, so the energy there isn't settled.", "O₂ is taken as no richer than at 1000 K and 1 bar, and all else is at 0 K. The supercell's shape and volume were held, and the strain around this Tb reaches its images, so the formation energies may be too high or too low.", "With two or more holes, this defect may have a lower structure than the search found, since two O atoms can then bond, and not every pair was tried. So the values that this is likeliest to change aren't given, and the others are for the structures that were found."]}, "run_times": {"this_property": ["Our DFT code, r²SCAN single point, 2 runs: 6 s (26 atoms, 30 k-points) and 23 s (78 atoms, 1 k-point) on 4 vCPUs.", "Our DFT code, r²SCAN single point, 5 runs (78 atoms, 1 k-point): from 20 s to 36 s (spin-polarised, charged cell) on 16 vCPUs (Intel Xeon), summing to 2.5 min.", "Our DFT code, HSE06 single point with band energies (26 atoms, 30 k-points, bands at 2 k-points): 2.6 min on 16 vCPUs (AMD EPYC).", "Our DFT code, r²SCAN single point with band energies (26 atoms, 60 k-points, bands at 4 k-points): 9 s on 16 vCPUs (AMD EPYC).", "Our DFT code, r²SCAN DFPT Γ-point phonons, permittivity and Born charges with their ground state (26 atoms, 45 k-points, further k-points of its own for the field's response): 61 s on 16 vCPUs (AMD EPYC).", "pydefect, finite-size charge corrections, 20 runs: 2 to 3 s each on 4 vCPUs, summing to 52 s.", "Its runs, timed or not, include those on the perfect crystal, and any on an element, but not those behind its hull of competing phases."]}}